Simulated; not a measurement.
{"formula": "La4Ir2Zn", "space_group": "Cm", "property": "plasma frequency and Fermi velocity", "method": {"name": "r²SCAN", "program": "The DFT code and BoltzTraP2 26.3.1", "known_error": "In our tests on 28 metals, its plasma frequencies missed the measured ones by 13% in the median and were mostly too high, most of all in the magnets Fe and FeSn, at 1.7 and 2.6 times the measured."}, "notes": ["BoltzTraP2 interpolated the bands from 2973 irreducible k-points. The sums over the Fermi surface are at 300 K, without spin–orbit coupling. The plasma frequency is Drude's, unscreened. All electrons are taken to have one mean free path λ, which isn't calculated. Correlations that make electrons heavier are left out."], "values": {"plasma_frequency_eV": 1.9, "rms_fermi_velocity_1e5_m_per_s": 2.3, "resistivity_times_mean_free_path_1e-16_ohm_m2": 34.9, "lowest_plasma_frequency_eV": 1.53, "highest_plasma_frequency_eV": 2.17, "resistivity_times_mean_free_path_along_best_axis_1e-16_ohm_m2": 26.0, "resistivity_times_mean_free_path_along_worst_axis_1e-16_ohm_m2": 51.2}, "structure": {"cell": {"a": 12.087, "b": 9.031, "c": 7.875, "beta": 110.2}, "sites": [["La", "2a", 0, 0, 0], ["La", "2a", 0.003, 0, 0.5269], ["La", "2a", 0.4819, 0, 0.9905], ["La", "2a", 0.4994, 0, 0.5339], ["La", "4b", 0.2218, 0.2335, 0.8767], ["La", "4b", 0.2425, 0.2251, 0.3877], ["Ir", "2a", 0.2642, 0, 0.6504], ["Ir", "2a", 0.278, 0, 0.1557], ["Ir", "4b", 0.4533, 0.2575, 0.7378], ["Zn", "2a", 0.779, 0, 0.1625], ["Zn", "2a", 0.7863, 0, 0.6493]], "relaxed_in": "r²SCAN", "starting_structure": "a calculated one from the Alexandria database"}, "ground_state": {"method": "r²SCAN", "program": "dft", "energy_above_hull_meV_per_atom": 51, "magnetic_order": "none"}, "notes_on_the_results": {"notes": ["The plasma frequency is 2.17 eV along b, 1.93 at 23° from [101] and 1.53 at 2° from [10−1], with a root mean square of 1.90. On their own k-mesh, these sums have 0.75 states per eV and atom at the Fermi level.", "The resistivity times λ is 26.0 × 10⁻¹⁶ Ω m² along b, 35.8 at 18° from [101] and 51.2 at 8° from [10−1], with a harmonic mean of 34.9."]}, "run_times": {"this_property": ["r²SCAN single point with band energies, 11 runs (14 atoms, 120 k-points): from 38 s (bands at 59 k-points) to 5.7 min (bands at 991 k-points) on 16 vCPUs, summing to 36 min.", "BoltzTraP2, band interpolation and Boltzmann transport, 5 runs (14 atoms, 8 bands): from 2 s (59 irreducible k-points) to 60 s (2,973 irreducible k-points) on 4 vCPUs (AMD EPYC), summing to 74 s.", "Together these used 9.6 vCPU-hours."]}}